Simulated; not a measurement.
{"material": "amorphous SiO₂/largely crystalline HfO₂ with an oxide layer of 75% Ce and 25% Ta", "family": "dipole layers between amorphous silica and largely crystalline hafnia", "design": {"dopant": "Ce", "codopant": "Ta", "share": 25}, "added_cations_1e14_per_cm2": {"Ce": 5.44, "Ta": 1.81}, "method": "Learned potentials made this structure. NEP89 quenched the two films, and PET-MAD relaxed them, and then, with every mass set to 25 u, melted the middle of the stack at 5000 K, held it at 3200 K for 4.5 ps, cooled it to 1400 K in 9 ps and then to 100 K, and relaxed it. r²SCAN at 500 eV (PAW, Γ point, dipole correction) then relaxed it for up to 12 steps, towards 0.12 eV/Å. Atoms tagged 0 stayed where the potentials put them, and those tagged 2 moved as one body. The undoped stacks' and crystalline oxides' values were calculated beforehand in the DFT code, with the same PAW files. A threshold shift is the vacuum step of a blank, which is the same stack with a layer of HfO₂, less this stack's.", "check_against_measurements": "This method missed its check: for six elements, differences between mean shifts were 0.32 V off, where 0.25 was allowed and predicting no change gives 0.44. That supports a large change's direction, and not its size. The other quantities are unchecked. No measured shift was compared for Ce.", "limits": "There is no silicon channel, gate metal or fixed charge, and the layer was put at the interface by hand. The potentials have no explicit long-range electrostatics. PET-MAD's energies favour large dipoles more than r²SCAN's do, so it probably exaggerates differences between layers. The slab's free faces can set its gap. The melt's height is fixed by an assumed volume for each oxide, which the added thickness mostly repeats.", "note": "This is one small glass. Its step scatters from glass to glass by 0.6 to 1.2 V, depending on the layer, so only the mean of many is a prediction. A state's shares are as the DFT code divides it among the atoms, and another division would give other shares.", "zero_of_the_shifts": "The blank only adds HfO₂ to HfO₂, which should shift nothing, yet its vacuum step lies 0.26 ± 0.05 V from that of the stack with no layer, for an unknown cause. So the zero of these shifts is unsure by about that much, and those from the blank were mostly more negative than the measured ones.", "threshold_shift_of_all_cells_V": {"mean": -0.373, "standard_error": 0.055, "cells": 120, "mean_from_the_stack_with_no_layer": -0.098}, "r2SCAN": {"vacuum_step_hafnia_less_silica_eV": -0.872, "slab_gap_eV": 1.581, "highest_filled_state_shares": {"Si": 0.0, "O": 0.91, "Hf": 0.04, "Ce": 0.05, "Ta": 0.0}, "lowest_empty_state_shares": {"Si": 0.0, "O": 0.03, "Hf": 0.0, "Ce": 0.96, "Ta": 0.0}, "threshold_shift_V": 0.251, "largest_force_left_eV_per_angstrom": 0.115, "dopants": {"Ce": {"effective_coordination_number": 5.34, "oxygen_bond_angstrom": 2.252, "share_of_its_oxygens_on_Si": 0.42, "share_of_its_oxygens_on_Hf": 0.58}, "Ta": {"effective_coordination_number": 4.63, "oxygen_bond_angstrom": 1.91, "share_of_its_oxygens_on_Si": 0.4, "share_of_its_oxygens_on_Hf": 0.4}}, "Si_O_Si_bridges": 42, "oxygens_on_one_Si": 13, "O_O_bonds": 0}, "structure_from_the_learned_potentials": {"cell_angstrom": [10.5, 10.5, 30.0], "elements": "Si O O Si Si O O O O Si O O O Si O Si O Si O O O O Si O Si Si Si Si O O Si O O O Si Si Si Si O O O O Si O O O Si O O O O O O O O Si O O O O O O O O O Si O Si O Si O Si O O O Hf O O Hf O Hf Hf Hf O O Hf Hf O Hf O O O Hf O Hf O O O O O Hf Hf O O Hf O Hf O O O O O O Hf Hf O O Hf O O O O O Hf O Hf O O O Hf O Hf O O O Hf Hf O O Hf O O O O O Ce O O O O Ta O Ce O O Ta O O O O O O O O O Ce Ce Ce Ce", "tags": "0111101011101010110111000111001100110100100001010011111111011110001000012122112121212112222112111121222122111121111221221211222222122112121121211111111111111111111111111", "positions_angstrom": [[6.169, 8.598, 8.763], [0.07, 0.757, 12.353], [9.763, 3.11, 10.111], [9.119, 0.383, 11.788], [7.625, 4.491, 13.317], [3.147, 6.063, 7.003], [1.242, 7.183, 12.037], [7.966, 6.501, 6.26], [5.469, 8.203, 10.176], [8.077, 7.9, 12.261], [9.472, 2.256, 14.674], [3.481, 0.656, 8.423], [6.53, 5.018, 12.247], [1.668, 5.991, 7.694], [4.446, 6.485, 11.873], [1.436, 3.488, 6.394], [5.089, 0.148, 14.008], [7.113, 1.326, 17.043], [7.749, 8.847, 8.954], [9.192, 7.202, 13.207], [5.076, 1.357, 10.42], [2.518, 10.42, 14.177], [9.06, 3.06, 6.74], [9.16, 4.525, 7.384], [2.323, 1.757, 8.611], [10.18, 4.098, 11.343], [4.929, 5.04, 12.479], [0.821, 6.883, 10.467], [2.502, 4.258, 5.381], [5.231, 5.897, 5.603], [8.832, 7.853, 9.647], [8.991, 4.328, 12.464], [0.892, 1.212, 9.132], [1.892, 6.64, 9.173], [5.094, 7.967, 11.73], [8.024, 1.809, 14.182], [6.396, 6.218, 6.747], [3.751, 10.459, 13.139], [6.425, 4.864, 7.684], [9.197, 1.808, 7.773], [6.612, 5.77, 17.385], [5.918, 7.503, 7.603], [6.14, 3.351, 7.108], [2.119, 2.193, 7.058], [5.834, 2.175, 8.177], [2.898, 2.694, 9.835], [3.899, 4.96, 6.031], [8.802, 1.508, 17.228], [10.445, 3.09, 5.8], [4.702, 3.563, 6.358], [0.581, 8.851, 14.043], [3.301, 1.3, 12.222], [0.015, 5.494, 10.603], [0.959, 3.545, 12.154], [4.05, 9.114, 12.223], [3.913, 2.314, 11.068], [4.302, 3.73, 11.744], [9.022, 0.677, 10.185], [7.493, 2.953, 6.225], [4.629, 5.061, 14.072], [8.033, 7.114, 10.857], [10.362, 8.193, 10.134], [3.202, 2.765, 14.903], [9.209, 6.753, 8.591], [0.376, 6.528, 6.773], [5.028, 0.92, 8.842], [6.484, 8.061, 12.726], [9.854, 1.72, 9.256], [5.696, 10.062, 8.342], [9.309, 6.097, 7.143], [1.32, 4.409, 7.754], [0.348, 7.397, 13.422], [7.445, 10.094, 22.801], [0.673, 6.392, 14.648], [2.191, 2.358, 24.567], [5.695, 3.73, 23.091], [5.993, 6.282, 20.134], [3.669, 5.761, 19.436], [3.947, 6.313, 24.194], [2.255, 8.357, 20.888], [2.195, 3.728, 23.094], [5.679, 10.1, 19.249], [9.194, 8.98, 23.094], [7.078, 1.144, 18.786], [5.698, 5.168, 24.618], [7.416, 2.296, 20.479], [0.272, 7.414, 20.532], [7.443, 7.568, 22.61], [0.447, 6.315, 24.194], [0.442, 7.567, 22.609], [9.195, 7.609, 24.567], [0.759, 3.73, 15.111], [2.28, 9.87, 19.142], [5.696, 10.418, 24.617], [2.165, 4.483, 18.842], [2.428, 9.576, 17.037], [9.214, 8.765, 20.948], [9.035, 6.82, 18.509], [2.192, 7.608, 24.569], [9.235, 3.454, 20.983], [2.194, 8.979, 23.095], [7.446, 6.314, 24.193], [3.94, 7.567, 22.611], [5.662, 0.934, 20.783], [0.445, 1.065, 24.192], [0.445, 10.092, 22.804], [0.46, 1.998, 20.456], [4.424, 4.691, 16.71], [2.216, 0.783, 20.716], [9.017, 6.17, 20.873], [0.441, 2.316, 22.607], [4.041, 3.305, 18.86], [5.975, 10.47, 17.083], [9.318, 4.833, 19.299], [7.571, 7.534, 20.443], [9.195, 10.418, 24.617], [3.938, 2.316, 22.608], [5.578, 4.722, 18.887], [0.446, 4.844, 22.804], [2.196, 10.417, 24.618], [2.184, 3.396, 20.81], [5.692, 2.359, 24.563], [10.182, 9.011, 16.616], [4.149, 7.386, 20.491], [2.198, 5.166, 24.619], [3.945, 1.065, 24.192], [9.192, 2.359, 24.563], [3.945, 4.843, 22.804], [5.692, 7.609, 24.565], [9.195, 3.73, 23.092], [2.034, 3.107, 17.251], [7.446, 1.066, 24.19], [3.944, 10.092, 22.804], [9.157, 0.999, 20.421], [0.202, 3.31, 18.875], [5.694, 8.98, 23.093], [3.926, 2.055, 20.499], [7.44, 2.319, 22.607], [5.62, 3.503, 20.898], [10.397, 2.753, 16.72], [9.196, 5.168, 24.617], [0.582, 8.722, 19.064], [7.446, 4.845, 22.801], [0.792, 5.655, 19.794], [8.654, 9.348, 11.937], [3.956, 2.138, 16.726], [7.079, 3.103, 13.948], [5.009, 7.339, 15.549], [9.422, 4.583, 17.102], [7.752, 8.073, 15.722], [1.156, 9.737, 15.696], [6.115, 2.612, 16.874], [6.192, 9.243, 15.213], [5.753, 8.702, 20.985], [4.084, 8.735, 19.046], [5.765, 5.685, 15.719], [1.738, 5.705, 17.238], [7.464, 3.9, 19.172], [3.922, 0.775, 18.787], [0.837, 1.054, 15.829], [0.678, 0.756, 18.723], [7.365, 0.858, 15.336], [7.48, 5.474, 14.653], [7.371, 8.95, 18.977], [8.01, 1.104, 12.724], [2.384, 4.967, 15.461], [1.203, 2.028, 13.654], [9.329, 10.076, 18.697], [9.269, 6.653, 16.381]]}, "structure_after_r2SCAN": {"cell_angstrom": [10.5, 10.5, 30.0], "elements": "Si O O Si Si O O O O Si O O O Si O Si O Si O O O O Si O Si Si Si Si O O Si O O O Si Si Si Si O O O O Si O O O Si O O O O O O O O Si O O O O O O O O O Si O Si O Si O Si O O O Hf O O Hf O Hf Hf Hf O O Hf Hf O Hf O O O Hf O Hf O O O O O Hf Hf O O Hf O Hf O O O O O O Hf Hf O O Hf O O O O O Hf O Hf O O O Hf O Hf O O O Hf Hf O O Hf O O O O O Ce O O O O Ta O Ce O O Ta O O O O O O O O O Ce Ce Ce Ce", "tags": "0111101011101010110111000111001100110100100001010011111111011110001000012122112121212112222112111121222122111121111221221211222222122112121121211111111111111111111111111", "positions_angstrom": [[6.169, 8.598, 8.763], [0.094, 0.682, 12.262], [9.721, 3.105, 10.076], [9.133, 0.339, 11.715], [7.629, 4.456, 13.193], [3.147, 6.063, 7.003], [1.285, 7.098, 11.992], [7.966, 6.501, 6.26], [5.465, 8.208, 10.163], [8.09, 7.857, 12.232], [9.516, 2.29, 14.521], [3.481, 0.656, 8.423], [6.552, 4.977, 12.099], [1.668, 5.991, 7.694], [4.438, 6.477, 11.799], [1.436, 3.488, 6.394], [5.069, 0.255, 14.017], [7.282, 1.232, 16.886], [7.749, 8.847, 8.954], [9.226, 7.152, 13.139], [5.097, 1.365, 10.412], [2.526, 10.384, 14.07], [9.06, 3.06, 6.74], [9.16, 4.525, 7.384], [2.323, 1.757, 8.611], [10.193, 4.095, 11.276], [4.963, 5.04, 12.383], [0.812, 6.867, 10.436], [2.502, 4.258, 5.381], [5.231, 5.897, 5.603], [8.83, 7.853, 9.637], [9.014, 4.307, 12.394], [0.892, 1.212, 9.132], [1.892, 6.64, 9.173], [5.109, 7.946, 11.704], [8.073, 1.814, 14.045], [6.396, 6.218, 6.747], [3.786, 10.489, 13.089], [6.425, 4.864, 7.684], [9.197, 1.808, 7.773], [6.813, 5.686, 17.222], [5.918, 7.503, 7.603], [6.14, 3.351, 7.108], [2.119, 2.193, 7.058], [5.834, 2.175, 8.177], [2.918, 2.718, 9.795], [3.899, 4.96, 6.031], [8.955, 1.438, 17.054], [10.445, 3.09, 5.8], [4.702, 3.563, 6.358], [0.615, 8.81, 13.896], [3.298, 1.283, 12.141], [-0.018, 5.494, 10.535], [0.992, 3.538, 12.04], [4.12, 9.119, 12.236], [3.923, 2.324, 11.024], [4.293, 3.735, 11.699], [9.031, 0.621, 10.119], [7.493, 2.953, 6.225], [4.711, 5.089, 13.977], [8.025, 7.092, 10.826], [10.353, 8.19, 10.151], [3.313, 2.709, 14.697], [9.209, 6.753, 8.591], [0.376, 6.528, 6.773], [5.028, 0.92, 8.842], [6.49, 7.985, 12.698], [9.854, 1.72, 9.256], [5.696, 10.062, 8.342], [9.309, 6.097, 7.143], [1.32, 4.409, 7.754], [0.373, 7.332, 13.352], [7.655, 9.911, 22.566], [0.698, 6.352, 14.59], [2.401, 2.176, 24.332], [5.905, 3.547, 22.857], [6.198, 6.12, 19.918], [3.884, 5.571, 19.265], [4.157, 6.131, 23.959], [2.458, 8.197, 20.653], [2.405, 3.546, 22.859], [5.848, 9.936, 19.046], [9.404, 8.797, 22.859], [7.279, 0.962, 18.6], [5.908, 4.985, 24.383], [7.622, 2.131, 20.266], [0.479, 7.261, 20.308], [7.653, 7.385, 22.375], [0.657, 6.132, 23.959], [0.652, 7.384, 22.375], [9.405, 7.427, 24.332], [0.876, 3.672, 14.96], [2.461, 9.689, 18.928], [5.907, 10.236, 24.382], [2.37, 4.334, 18.647], [2.536, 9.442, 16.806], [9.412, 8.612, 20.698], [9.13, 6.719, 18.416], [2.402, 7.426, 24.334], [9.448, 3.287, 20.761], [2.404, 8.796, 22.861], [7.657, 6.132, 23.958], [4.15, 7.384, 22.376], [5.844, 0.768, 20.57], [0.655, 0.883, 23.957], [0.655, 9.91, 22.569], [0.668, 1.827, 20.239], [4.594, 4.614, 16.532], [2.42, 0.606, 20.506], [9.235, 6.004, 20.713], [0.651, 2.134, 22.373], [4.228, 3.136, 18.625], [6.127, 10.382, 16.897], [9.514, 4.684, 19.148], [7.783, 7.359, 20.197], [9.405, 10.235, 24.383], [4.148, 2.134, 22.373], [5.782, 4.541, 18.701], [0.657, 4.661, 22.57], [2.406, 10.234, 24.383], [2.376, 3.226, 20.575], [5.902, 2.177, 24.328], [10.227, 8.897, 16.455], [4.363, 7.221, 20.263], [2.408, 4.984, 24.384], [4.155, 0.883, 23.957], [9.402, 2.177, 24.328], [4.155, 4.66, 22.569], [5.903, 7.426, 24.331], [9.405, 3.548, 22.857], [2.209, 3.014, 17.033], [7.656, 0.883, 23.956], [4.154, 9.91, 22.569], [9.35, 0.848, 20.229], [0.388, 3.16, 18.663], [5.904, 8.798, 22.858], [4.115, 1.881, 20.266], [7.65, 2.136, 22.372], [5.812, 3.344, 20.652], [10.52, 2.695, 16.56], [9.406, 4.986, 24.383], [0.774, 8.545, 18.819], [7.656, 4.663, 22.567], [0.975, 5.5, 19.572], [8.604, 9.336, 11.957], [4.128, 2.013, 16.472], [7.077, 3.079, 13.845], [5.048, 7.36, 15.496], [9.596, 4.538, 16.956], [7.757, 7.955, 15.57], [1.204, 9.663, 15.544], [6.28, 2.519, 16.756], [6.252, 9.213, 15.045], [5.958, 8.541, 20.743], [4.272, 8.557, 18.804], [5.862, 5.712, 15.61], [2.005, 5.641, 17.097], [7.677, 3.732, 18.97], [4.094, 0.607, 18.555], [0.854, 0.971, 15.672], [0.868, 0.594, 18.533], [7.486, 0.788, 15.171], [7.526, 5.459, 14.499], [7.542, 8.804, 18.731], [8.038, 1.162, 12.569], [2.514, 4.925, 15.296], [1.235, 1.995, 13.524], [9.488, 9.923, 18.528], [9.29, 6.586, 16.263]]}, "run_times": ["melt and quench of 2 cells with the learned potential PET-MAD, 64 runs (169 atoms): 2,068 to 5,326 s each on 4 vCPUs (AMD EPYC, Intel Xeon).", "r²SCAN relaxation, 127 runs (169 atoms): 461 to 5,617 s each on 16 vCPUs (AMD EPYC, Intel Xeon).", "HSE06 single point, 4 runs (169 atoms): 771 to 1,297 s each on 16 vCPUs (AMD EPYC, Intel Xeon)."]}